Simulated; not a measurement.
{"formula": "Mg2PN3", "space_group": "Cmc2_1", "property": "point defect", "of": {"defect": "C on N's site", "site": ["N", "4a", 0, 0.3901, 0.1236]}, "method": {"name": "r²SCAN supercell at one k-point, searched from several starting structures in PBEsol, corrected for its size, and set against HSE06's band edges", "program": "VASP 6.6.1, with our DFT code for the band edges and the permittivity, and pydefect 0.10.1 for the correction", "known_error": "Twenty-four acceptors' levels were 0.26 eV from measured ones on average, and mostly too deep; formation energies were 0.5 eV off for Schottky and Frenkel pairs, nearly all in halides, and a like calculation of neutral oxygen vacancies was 0.8 eV off."}, "notes": ["The remaining notes are on the crystal's structure and ground state.", "The gap in r²SCAN is typically 20 to 30% too narrow, by our tests."], "caution": "Some of these results are doubtful; see the notes after them.", "values": {"host_band_gap_eV": 5.06, "stable_charges": [1, 0, -1], "transition_levels": [{"charges": "+1/0", "above_valence_band_eV": 0.21, "below_conduction_band_eV": 4.86}, {"charges": "0/-1", "above_valence_band_eV": 1.71, "below_conduction_band_eV": 3.36}], "formation_energy_with_fermi_level_at_valence_band_top_eV": {"+1": 1.92, "0": 2.13, "-1": 3.83}, "formation_energy_with_fermi_level_in_mid_gap_eV": 1.3, "growth_for_these_energies": {"favours_the_defect": "most", "chemical_potentials_from_elements_at_0_K_eV": {"C": 0.0, "N": -1.46}, "in_equilibrium_with": ["elemental C", "solid Mg₃P₂ from the Materials Project", "solid Mg₃PN (structure by analogy)"]}, "unpaired_electrons": {"+1": 0, "0": 1, "-1": 0}, "capture_of_a_carrier": {"charge_before": 0, "captures": "electron", "zero_phonon_line_eV": 3.36, "relaxation_energy_eV": 0.67, "mean_phonon_energy_meV": 92, "huang_rhys_factor": 7.2, "classical_barrier_to_nonradiative_capture_eV": 2.72, "emission_peak_if_radiative_eV": 2.69, "emission_width_at_300_K_eV": 0.6}}, "structure": {"cell": {"a": 9.723, "b": 5.653, "c": 4.708}, "sites": [["Mg", "8b", 0.1633, 0.1662, 0], ["P", "4a", 0, 0.338, 0.478], ["N", "4a", 0, 0.3901, 0.1236], ["N", "8b", 0.1405, 0.1968, 0.5498]], "relaxed_in": "r²SCAN", "starting_structure": "a calculated one from the Materials Project"}, "ground_state": {"method": "r²SCAN", "program": "our DFT code", "energy_above_hull_meV_per_atom": 0, "magnetic_order": "none"}, "notes_on_the_results": {"notes": ["Charges from +1 to −1 were calculated, in a supercell of 72 atoms whose images lie 9.7 Å apart. There, at one mean-value k-point, away from Γ, VASP relaxed seven defect structures with PBEsol, and then, with r²SCAN, the best at each charge that the defect held. A relaxation stops, often at its first step in the second functional, once it is predicted to gain under 4 meV more in the first or 8 meV in the second, and that gain is counted. One that runs out of steps may have up to 50 meV left. The size correction (after Kumagai and Oba) uses a static permittivity of 7.4 to 12.8 by axis. Of two sites it is on the one that is lowest at a charge of −1, by 0.51 eV in PBEsol. Its other charges were started only there, and on another site its levels may differ.", "Aligned by the mean electrostatic potential, HSE06's valence-band top lies 0.64 eV below r²SCAN's, and its conduction-band bottom 0.12 eV above r²SCAN's, whose gap is 4.30 eV with the supercell's settings. Unless it is said below, a deep level stays put while those edges move, so its depth changes by that edge's shift.", "At a charge of −1, it has 2 P at 1.70 Å and 2 Mg at 2.10 Å, where N had 2 P at 1.69 Å and 2 Mg at 2.11 Å. At a charge of 0, with one unpaired electron and 48% of the atoms' spin on one C, it has 2 P at 1.72 Å and 2 Mg at 2.16 Å, where N had 2 P at 1.69 Å and 2 Mg at 2.11 Å. At a charge of +1, it has 2 P at 1.72 Å and 2 Mg at 2.20 Å, where N had 2 P at 1.69 Å and 2 Mg at 2.11 Å.", "At a charge of 0 the defect can capture an electron from the conduction-band bottom, which frees 3.36 eV. The atoms then move, by 0.9 amu^½ Å in mass-weighted distance, and give 0.67 eV to phonons, so the emission peaks at 2.69 eV. Of that relaxation, 0.29 eV is the correction for the cell's size, mostly for the ions' polarisation beyond it. The motion and its forces are only those within the cell. By the forces that set off that motion, the phonons' mean energy is 92 meV, and so the Huang–Rhys factor is 7.2. That makes the band 0.58 eV wide at half its height in the cold, and 0.60 eV at 300 K. The two states' parabolas cross 2.7 eV up, which is the classical barrier to capture without light. Any error in HSE06's gap passes into these energies. Stiff modes rule the phonons' mean energy, so the Huang–Rhys factor is a lower bound. In our tests in GaN, this method's emission peaks were 0.15 to 0.9 eV too low.", "N₂ is taken as no richer than at 1000 K and 1 bar, and all else is at 0 K. With the Fermi level less than 1.23 eV below the conduction-band bottom its energy is below zero, so it would form until it had pushed the Fermi level back.", "The level (+1/0) lies inside r²SCAN's own valence band, and would leave the gap if it moved with that edge to HSE06's. Only the nearest neighbours are listed, so longer bonds may be left out. HSE06 often makes so wide a gap too narrow, by a few tenths of an eV or, in the widest, by over 2 eV, so levels may lie further from one edge or both than is given, and one just inside the true gap may be missed. The edges' error also passes into the formation energies of charged states, and of those with a shallow or localised carrier."]}, "run_times": {"this_property": ["Our DFT code, r²SCAN single point (12 atoms, 72 k-points): 4 s on 4 vCPUs (AMD EPYC).", "Our DFT code, HSE06 single point with band energies (12 atoms, 48 k-points, bands at 5 k-points): 20 s on 16 vCPUs (AMD EPYC).", "Our DFT code, r²SCAN single point with band energies (12 atoms, 126 k-points, bands at 4 k-points): 8 s on 4 vCPUs (AMD EPYC).", "Our DFT code, r²SCAN DFPT Γ-point phonons, permittivity and Born charges with their ground state (12 atoms, 72 k-points, further k-points of its own for the field's response): 19 s on 16 vCPUs (Intel Xeon).", "pydefect, finite-size charge corrections, 9 runs: 2 s each on 4 vCPUs (AMD EPYC), summing to 18 s.", "Its runs, timed or not, include those on the perfect crystal, and any on an element, but not those behind its hull of competing phases."]}}